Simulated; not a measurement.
{"formula": "Sr3GeN3", "space_group": "R-3", "property": "effective masses", "method": {"name": "r²SCAN without spin–orbit coupling or phonons, as the bare bands' conductivity masses, averaged over each edge's carriers at 300 K", "program": "The DFT code and BoltzTraP2 26.3.1"}, "notes": ["A carrier's mass is the harmonic mean over directions.", "The distance to the next band is the least at one k-point, among the states within 0.1 eV of the edge.", "Coordinates of k are in the reciprocal axes of the conventional cell."], "caution": "Some of these results are doubtful; see the notes after them.", "values": {"electron_mass_mₑ": 0.96, "electron_masses_by_direction_mₑ": {"in the ab plane": 0.79, "along c": 1.7}, "electron_density_of_states_mass_mₑ": 1.0, "effective_density_of_conduction_states_at_300_K_per_cm3": 2.6e+19, "conduction_bottom_at": "Γ", "distance_to_the_next_conduction_band_eV": 1.99, "hole_mass_mₑ": 1.1, "hole_masses_by_direction_mₑ": {"in the ab plane": 2.6, "along c": 0.51}, "hole_density_of_states_mass_mₑ": 2.3, "effective_density_of_valence_states_at_300_K_per_cm3": 8.9e+19, "valence_top_at": "near k = (0, 0, 0.62)", "distance_to_the_next_valence_band_eV": 0.89}, "structure": {"cell": {"a": 9.677, "c": 9.803}, "sites": [["Sr", "18f", 0.0504, 0.2801, 0.1723], ["Ge", "6c", 0, 0, 0.3698], ["N", "18f", 0.0408, 0.2051, 0.6927]], "relaxed_in": "r²SCAN", "starting_structure": "a calculated one from the Open Quantum Materials Database"}, "ground_state": {"method": "r²SCAN", "program": "dft", "energy_above_hull_meV_per_atom": 0, "magnetic_order": "none"}, "notes_on_the_results": {"notes": ["The gap of these bands, 0.43 eV, is well under HSE06's with spin–orbit coupling, 0.79, so their edges may be other states than the real ones, or have other shapes.", "The remaining notes are on the crystal's structure and ground state.", "In r²SCAN, a gap as narrow as this crystal's is often half the real one, or less."], "on_the_method": {"known_error": "These bands' gap is far from HSE06's, which our tests don't cover, and a light band's mass can then be off by a factor of two or more."}}, "run_times": {"this_property": ["r²SCAN single point with band energies, 5 runs (14 atoms, 100 k-points): from 9 s (bands at 46 k-points) to 20 s (bands at 287 k-points) on 16 vCPUs (AMD EPYC), summing to 84 s.", "r²SCAN single point with band energies (14 atoms, 100 k-points, bands at 1 k-point): 12 s on 4 vCPUs (AMD EPYC).", "BoltzTraP2, band interpolation and Boltzmann transport (14 atoms, 2 bands, 556 irreducible k-points): 5 s on 4 vCPUs (AMD EPYC).", "Together these used 24 vCPU-minutes."]}}